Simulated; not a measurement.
{"formula": "CaMnGe2", "space_group": "P2_1/m", "property": "orbital make-up of the electronic states", "method": {"name": "r²SCAN, with Löwdin's projections of the states", "program": "our DFT code", "known_error": "In our tests on 61 crystals, our DFT code and VASP agreed within 0.05 eV on a centre and 1 point on a share nine times in ten, but another choice of orbitals often changes a share by 10 to 60% of itself, and typically moves a centre by 0.1 eV, or by 0.3 for an early metal's d and 0.7 for a metal's p."}, "notes": ["Our DFT code projects the states on free atoms' orbitals, made orthogonal by Löwdin's method, and our own script averages over energy, so counts and shares are approximate.", "A shell's centre is the mean energy of the middle 80% of its filled states, over all its element's atoms, and its marks are the means around their 10% and 90% points. Its count includes its share of the bonds, so a formally empty shell has one too.", "Energies are from the Fermi level, and states are counted down to −12 eV, or −17 for Ge 4s and Ge 4p. A shell may have gaps between its marks, so its centre is a mean and needn't be a level. Weight in a distant band can pull a mark far out, and the centre too.", "Densities of states are of both spins, and are converged to about 5%, except beside narrow peaks and in dips. Those at the Fermi level are averaged over about 0.1 eV, so beside a steep edge they take in its tail.", "The rest of the states lies in shells that aren't named, such as most elements' outer s, or in no orbital, as between the atoms. Most metals' empty p shells aren't projected on, so their neighbours' counts and shares take in part of that weight.", "The empty d shell of Ca is projected on for the shares, and not for the counts.", "The d shell of Ca is wide enough to take in part of the neighbours' states, so its weight at the Fermi level can be too high.", "The remaining notes are on the crystal's structure and ground state.", "r²SCAN can give a metal moments that are too large, or that the real one lacks, and can choose the wrong order."], "structure": {"cell": {"a": 4.744, "b": 3.957, "c": 8.761, "beta": 98.91}, "sites": [["Ca", "2e", 0.0599, 0.25, 0.1899], ["Mn", "2e", 0.3824, 0.25, 0.6206], ["Ge", "2e", 0.4624, 0.25, 0.9119], ["Ge", "2e", 0.8488, 0.25, 0.5389]], "relaxed_in": "r²SCAN", "starting_structure": "a calculated one from the Alexandria database"}, "values": {"filled_shells": {"Mn 3d": {"electrons_per_atom": 5.7, "centre_eV": -2.97, "lower_mark_eV": -4.4, "upper_mark_eV": -1.0}, "Ge 4s": {"electrons_per_atom": 1.5, "centre_eV": -9.02, "lower_mark_eV": -11.4, "upper_mark_eV": -4.5}, "Ge 4p": {"electrons_per_atom": 3.4, "centre_eV": -3.14, "lower_mark_eV": -7.0, "upper_mark_eV": -0.9}}, "states_at_the_fermi_level_per_eV_per_atom": 0.4, "mean_states_per_eV_per_atom_in_ranges_from_the_fermi_level": {"−1.5 to 0 eV": 0.42, "−0.3 to 0 eV": 0.46, "0 to 0.3 eV": 0.39, "0 to 1.5 eV": 0.48}, "shares_at_the_fermi_level_percent": {"Mn 3d": 44, "Ge 4p": 28, "Ca 3d": 16, "Ge 4s": 3, "the rest": 9}, "states_at_the_fermi_level_per_eV_per_atom_of_its_element": {"Ca 3d": 0.25, "Mn 3d": 0.72, "Ge 4s": 0.026, "Ge 4p": 0.23}}, "ground_state": {"method": "r²SCAN", "program": "our DFT code", "energy_above_hull_meV_per_atom": 98, "magnetic_order": "antiferromagnetic"}, "notes_on_the_results": {"notes": ["Within 1.5 eV of the Fermi level the density of states, per eV and atom and averaged over about 0.1 eV, is highest (0.67) at the upper end of that range. Within 1.5 eV of the Fermi level it is lowest (0.29) at −0.65 eV."]}, "run_times": {"this_property": ["Our DFT code, r²SCAN single point with density of states, 2 runs (16 atoms, 144 k-points, 1,088-point k-mesh for the density of states, spin-polarised): 3.8 to 3.9 min each on 16 vCPUs (Intel Xeon).", "Of these, the runs added for the analysis of the shells (methods run: r²SCAN) used 62 vCPU-minutes.", "Of these, the runs added for the analysis of the Fermi level (methods run: r²SCAN) used 60 vCPU-minutes.", "A calculation may also rest on runs that weren't added for it."]}}